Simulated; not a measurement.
{"material": "amorphous Zr₇₆Hf₁₂Ti₁₂ oxide", "nominal_atomic_percent": {"Hf": 4.0, "O": 66.67, "Ti": 4.0, "Zr": 25.33}, "how_its_cells_were_made": "The learned potential PET-MAD-S 1.6 cooled 6 melts of about 100 atoms (starting temperature 3200 to 3700 K) at 70 to 240 K/ps, with its pressure corrected to DFT's, to 45% of their starting temperature, and then to 300 K in a few ps. VASP, in r²SCAN+rVV10 without spin, then relaxed each glass's atoms and volume at 0 K. Springs kept the hot anions from pairing. So fast a quench leaves more disorder than a real glass has, and the composition may really crystallise or unmix.", "cells": 6, "density": {"method": "The volume that VASP's r²SCAN+rVV10 gave after the learned potential's quench.", "known_error": "It was 4% from the measured density (root mean square) in 45 oxide glasses and dense films.", "g_per_cm3": 5.84}, "thermal_conductivity": {"method": "Calculated by the harmonic theory of Allen and Feldman, in r²SCAN+rVV10 without spin, by our plane-wave PAW DFT code. That relaxed each cell's atoms again at its volume, to 0.003 eV/Å, and found its force constants by perturbation theory, at 500 eV and Γ. They were interpolated to 4×4×4 wavevectors, with the long-ranged forces of the Born charges. A mode's diffusivity sums its couplings to the others by the heat flux, and we gave that sum's delta function a Gaussian's standard deviation of 1.1 to 1.2 meV, which is four spacings of the lower half of the modes. The modes have Bose–Einstein statistics, and the structure is frozen at every temperature. Anharmonicity, the long free paths of sound waves, any electrons' heat and a film's interfaces are left out.", "known_error": "It usually reads low, and it failed its check on films. For about 55 bulk oxide glasses at room temperature, it gave a median 0.8 of the measured value, and 0.65 to 1.1 for eight in ten. About a quarter of those were measured as diffusivities, which we multiplied by our own heat capacities. For 19 oxide and nitride films the median was 0.8 too, but that range was 0.5 to 1.6, and it predicted the changes between one laboratory's films no better than assuming none. In–Zn and In–Ga–Zn oxides read 0.45 to 0.75, and no oxide of Hf or Zr could be checked. Other temperatures are nearly unchecked, and the cold values can be much lower still, as Si₃N₄'s was at 100 K.", "numerical_tests": "In tests on three to fourteen oxide cells each, other k-points, a higher cutoff or HSE06 moved the value at 300 K by under 2%. Twice the atoms moved Al₂O₃'s by 2%, and SiO₂'s by −1 ± 8%. VASP's force constants, with our own sum, agreed within 3% in two cells.", "cautions": ["Some of these results are doubtful; see the notes after them."], "at_300_k_w_per_m_k": 1.02, "its_standard_error_over_the_cells": 0.03, "by_cell_at_300_k_w_per_m_k": {"1": 1.05, "2": 0.912, "3": 1.04, "4": 0.938, "5": 1.09, "6": 1.05}, "thermal_diffusivity_at_300_k_mm2_per_s": 0.396, "by_temperature_w_per_m_k": {"100 K": 0.467, "150 K": 0.678, "200 K": 0.831, "250 K": 0.939, "300 K": 1.02, "400 K": 1.11, "500 K": 1.16, "600 K": 1.19}, "notes_on_the_results": {"cautions": ["In cell 5, the Bragg reflections are near or over our limit for a glass, so there may be some crystalline order.", "In cell 4, some interpolated modes away from Γ are imaginary, and are left out.", "In cell 4, halving or doubling the Gaussian changes the value at 100 K by 11%."]}}, "minimum_thermal_conductivity": {"method": "Cahill and Pohl's formula, for comparison, with the speeds of sound from Voigt's averages of VASP's r²SCAN+rVV10 elastic constants. For those a learned potential proposed how the ions follow a strain.", "known_error": "For about 75 oxides and nitrides, the value at 300 K was a median 1.0 times the measured one, and 0.7 to 1.6 for eight in ten. Such cells' Young's moduli average about a fifth under the measured ones, so the speeds are probably a tenth low.", "longitudinal_and_transverse_speeds_km_per_s": [6.02, 3.03], "at_300_k_w_per_m_k": 1.1, "at_high_temperature_w_per_m_k": 1.3}, "thermodynamics": {"method": "Our harmonic sums over the same r²SCAN+rVV10 modes of our DFT code, at constant volume.", "known_error": "They weren't checked against measurements. They leave out anharmonicity, expansion, the glass transition and the configurational entropy.", "heat_capacity_j_per_g_k": {"100 K": 0.166, "150 K": 0.264, "200 K": 0.341, "250 K": 0.398, "300 K": 0.439, "400 K": 0.49, "500 K": 0.52, "600 K": 0.537}, "vibrational_entropy_at_300_k_j_per_k_and_mole_of_atoms": 18.6, "zero_point_energy_mev_per_atom": 69.2}, "vibrations": {"method": "Our sums over the same harmonic r²SCAN+rVV10 modes and Allen–Feldman diffusivities of our DFT code, with the cells pooled. A participation ratio is 1 where all atoms share a mode's energy equally.", "known_error": "They weren't checked against measurements. In four cells of various glasses, VASP's wavenumbers agreed within about 5 cm⁻¹ (root mean square). So small a cell describes the lowest band poorly, and overstates a localised mode's participation ratio.", "columns": ["per cent of the modes", "their mean diffusivity in mm²/s", "per cent of the conductivity at 300 K", "their mean participation ratio at Γ", "per cent of the infrared intensity at Γ, by the Born charges of every cell"], "by_wavenumber_per_cm": {"0 to 50": [1.0, 1.266, 4.2, 0.18, 0.1], "50 to 100": [5.2, 0.612, 10.6, 0.25, 0.7], "100 to 150": [8.6, 0.478, 13.3, 0.29, 1.9], "150 to 200": [8.7, 0.456, 12.6, 0.36, 3.3], "200 to 250": [8.7, 0.408, 10.8, 0.42, 7.4], "250 to 300": [9.0, 0.37, 9.7, 0.44, 11.1], "300 to 350": [8.7, 0.334, 8.0, 0.45, 14.5], "350 to 400": [7.8, 0.342, 6.9, 0.43, 15.2], "400 to 450": [7.8, 0.342, 6.4, 0.42, 13.1], "450 to 500": [7.4, 0.318, 5.2, 0.38, 10.5], "500 to 550": [6.8, 0.288, 4.0, 0.34, 7.2], "550 to 600": [5.7, 0.278, 2.9, 0.3, 4.8], "600 to 650": [3.5, 0.28, 1.6, 0.29, 3.3], "650 to 700": [3.3, 0.286, 1.4, 0.33, 2.0], "700 to 750": [3.7, 0.283, 1.4, 0.26, 1.7], "750 to 800": [2.5, 0.209, 0.6, 0.16, 1.3], "800 to 850": [1.1, 0.165, 0.2, 0.08, 1.1], "850 to 900": [0.4, 0.15, 0.1, 0.04, 0.4], "900 to 950": [0.1, 0.052, 0.0, 0.02, 0.1]}}, "dielectric_response": {"method": "Perturbation theory in r²SCAN+rVV10 by our DFT code, on a shifted 2×2×2 mesh, with the ions' part from the harmonic modes at Γ. One soft mode can dominate that part in a cell, so these are medians over every cell.", "known_error": "These weren't themselves checked against measurements. In 356 oxide cells both constants were a median 2% above those of a method in VASP, whose static constant erred by about 25% against measured oxides. That one was 1.6 to 1.8 times too high for five of nine films with much La or Zr, and only 0.4 to 0.6 of the four highest measured constants, those of Nb₂O₅, SrTa₂O₆, LaLuO₃ and a bismuth borate.", "electronic_dielectric_constant": 4.92, "static_dielectric_constant": 24.9, "mean_born_charges_e": {"Hf": 5.1, "O": -2.59, "Ti": 4.78, "Zr": 5.26}}, "notes_on_the_results": {"remarks": ["1 of the 6 melts showed Bragg peaks at first, and ended amorphous only when cooled again, faster."]}, "run_times": ["r²SCAN+rVV10 relaxation, perturbation theory with a field and Allen–Feldman sums in our DFT code, 6 runs (99 to 102 atoms): 510 to 715 s each on 16 vCPUs (AMD EPYC)."]}